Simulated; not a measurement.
{"formula": "ZrI2", "space_group": "P2_1/m", "property": "point defect", "of": {"defect": "O on I's site", "site": ["I", "2e", 0.9494, 0.25, 0.6466]}, "method": {"name": "r²SCAN+rVV10 supercell at one k-point, searched from several starting structures in PBEsol, corrected for its size, and set against HSE06's band edges", "program": "VASP 6.6.1, with our DFT code for the band edges and the permittivity, and pydefect 0.10.1 for the correction", "known_error": "Twenty-four acceptors' levels were 0.26 eV from measured ones on average, and mostly too deep; formation energies were 0.5 eV off for Schottky and Frenkel pairs, nearly all in halides, and a like calculation of neutral oxygen vacancies was 0.8 eV off."}, "notes": ["I₂ and O₂ are taken as no richer than at 1000 K and 1 bar, and all else is at 0 K."], "caution": "Some of these results are doubtful; see the notes after them.", "values": {"host_band_gap_eV": 0.65, "stable_charges": [1, 0], "further_charges_may_be_stable": true, "transition_levels": [{"charges": "+1/0", "above_valence_band_eV": 0.5, "below_conduction_band_eV": 0.15}], "formation_energy_with_fermi_level_at_valence_band_top_eV": {"+1": 0.84, "0": 1.34}, "formation_energy_with_fermi_level_in_mid_gap_eV": 1.17, "growth_for_these_energies": {"favours_the_defect": "most", "chemical_potentials_from_elements_at_0_K_eV": {"O": -5.46, "I": -1.33}, "in_equilibrium_with": ["solid ZrO₂ from the Materials Project"]}, "unpaired_electrons": {"+1": 0, "0": 1}}, "structure": {"cell": {"a": 6.863, "b": 3.75, "c": 15.07, "beta": 95.69}, "sites": [["Zr", "2e", 0.1866, 0.25, 0.497], ["Zr", "2e", 0.6877, 0.25, 0.0034], ["I", "2e", 0.1032, 0.25, 0.1092], ["I", "2e", 0.3877, 0.25, 0.8533], ["I", "2e", 0.5547, 0.25, 0.3908], ["I", "2e", 0.9494, 0.25, 0.6466]], "relaxed_in": "r²SCAN+rVV10", "starting_structure": "a measured one from the Crystallography Open Database"}, "ground_state": {"method": "r²SCAN+rVV10", "program": "our DFT code", "energy_above_hull_meV_per_atom": 0, "magnetic_order": "none"}, "notes_on_the_results": {"notes": ["Charges from +1 to −1 were calculated, in a supercell of 48 atoms whose images lie 10.2 Å apart. There, at one mean-value k-point, away from Γ, VASP relaxed eleven defect structures with PBEsol, and then, with r²SCAN+rVV10, the best at each charge that the defect held. A relaxation stops, often at its first step in the second functional, once it is predicted to gain under 4 meV more in the first or 8 meV in the second, and that gain is counted. One that runs out of steps may have up to 50 meV left. The size correction (after Kumagai and Oba) uses a static permittivity taken as 5 to 25 by axis. In our DFT code's perturbation theory with r²SCAN a polar vibration is too near zero in frequency to fix the permittivity, and that vibration is taken as real and very soft. That functional gives this crystal a direct gap of only 0.40 eV, so the permittivity is a rough one, from a coarse k-mesh that avoids the points of high symmetry. Of three sites it is on the one that is lowest at a charge of −1, by 0.01 and 0.38 eV in PBEsol. Its other charges were started only there, and on another site its levels may differ. Of the four sites that I has, only three were calculated.", "Aligned by the mean electrostatic potential, HSE06's valence-band top lies 0.23 eV below r²SCAN+rVV10's, and its conduction-band bottom 0.14 eV above r²SCAN+rVV10's, whose gap is 0.28 eV with the supercell's settings. These values leave out spin–orbit coupling, which hardly changes the ground state's gap. Unless it is said below, a deep level stays put while those edges move, so its depth changes by that edge's shift.", "At a charge of 0 the electron has a wide orbital made of the band's own states, so that electron's energy is counted from the conduction-band bottom, and moves with it from r²SCAN to HSE06.", "At a charge of 0, with one unpaired electron and 70% of the atoms' spin on four Zr, it has 3 Zr at 2.07 to 2.13 Å, where I had 3 Zr at 2.91 to 2.94 Å, and lies 1.6 Å off the site. At a charge of +1, it has 3 Zr at 2.10 Å, where I had 3 Zr at 2.91 to 2.94 Å, and lies 1.6 Å off the site.", "With the Fermi level at the valence-band top, the formation energy is 2.01 eV at a charge of −1. By these runs that charge is never stable, and in a larger cell the defect may not keep it.", "By a count of its electrons this O is a single acceptor, with a closed shell at a charge of −1. That misses being stable by no more than this method can err, so it may well be stable. Only the nearest neighbours are listed, so longer bonds may be left out.", "The remaining notes are on the crystal's structure and ground state.", "In r²SCAN+rVV10, a gap as narrow as this crystal's is often half the real one, or less."]}, "run_times": {"this_property": ["Our DFT code, r²SCAN single point, 2 runs (12 atoms): 16 s (24 k-points) and 30 s (100 k-points) on 4 vCPUs (AMD EPYC).", "Our DFT code, r²SCAN single point with band energies (12 atoms, 60 k-points, bands at 126 k-points): 21 s on 16 vCPUs (AMD EPYC).", "Our DFT code, r²SCAN single point with band energies, 2 runs (12 atoms, 60 k-points): 29 s (bands at 24 k-points) and 29 s (bands at 15 k-points) on 4 vCPUs (AMD EPYC).", "Our DFT code, HSE06 single point with band energies, 3 runs (12 atoms, 40 k-points): from 3.2 min (bands at 9 k-points) to 3.4 min (bands at 8 k-points) on 32 vCPUs (AMD EPYC), summing to 9.8 min.", "Our DFT code, r²SCAN single point with band energies (12 atoms, 70 k-points, bands at 4 k-points): 17 s on 4 vCPUs (AMD EPYC).", "Our DFT code, r²SCAN DFPT permittivity and Born charges with their ground state (12 atoms, 24 k-points): 4.2 min on 16 vCPUs (AMD EPYC).", "Our DFT code, r²SCAN DFPT Γ-point phonons with their ground state (12 atoms, 24 k-points): 13 min on 16 vCPUs (AMD EPYC).", "pydefect, finite-size charge corrections, 10 runs: 2 to 4 s each on 4 vCPUs, summing to 24 s.", "Its runs, timed or not, include those on the perfect crystal, and any on an element, but not those behind its hull of competing phases."]}}